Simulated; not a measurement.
{"formula": "C8H6ClNO2", "space_group": "P2_12_12_1", "property": "effective masses", "method": {"name": "r²SCAN+rVV10 without spin–orbit coupling or phonons, as the bare bands' conductivity masses, averaged over each edge's carriers at 300 K", "program": "The DFT code and BoltzTraP2 26.3.1"}, "notes": ["A carrier's mass is the harmonic mean over directions.", "The distance to the next band is the least at one k-point, among the states within 0.1 eV of the edge.", "Values are capped at 50 mₑ. A heavier mass is only rough, and the interpolation's noise can make it far too light.", "Coordinates of k are in the reciprocal axes of the conventional cell.", "The remaining notes are on the crystal's structure and ground state.", "In a crystal of molecules, the gap in r²SCAN+rVV10 was typically 35 to 45% narrower than by G₀W₀ in our tests."], "values": {"electron_mass_mₑ": 7.5, "electron_masses_by_direction_mₑ": {"along a": 3.0, "along b": 24, "along c": 46}, "electron_density_of_states_mass_mₑ": 11, "effective_density_of_conduction_states_at_300_K_per_cm3": 8.8e+20, "conduction_bottom_at": "near k = (0.48, 0.37, 0.17)", "distance_to_the_next_conduction_band_eV": 0.0, "hole_mass_mₑ": 5.5, "hole_masses_by_direction_mₑ": {"along a": 2.0, "along b": 32, "along c": "over 50"}, "hole_density_of_states_mass_mₑ": 10, "effective_density_of_valence_states_at_300_K_per_cm3": 8.3e+20, "valence_top_at": "zone-boundary point k = (0.5, 0, 0.5)", "distance_to_the_next_valence_band_eV": 0.0}, "structure": {"cell": {"a": 4.426, "b": 7.693, "c": 20.942}, "sites": [["C", "4a", 0.0365, 0.1943, 0.1083], ["C", "4a", 0.0738, 0.8892, 0.1349], ["C", "4a", 0.0519, 0.5523, 0.3545], ["C", "4a", 0.1352, 0.2647, 0.7896], ["C", "4a", 0.1273, 0.9901, 0.5486], ["C", "4a", 0.2039, 0.8863, 0.3207], ["C", "4a", 0.2489, 0.173, 0.0603], ["C", "4a", 0.2157, 0.1294, 0.5863], ["H", "4a", -0.0019, 0.2789, 0.3368], ["H", "4a", -0.0352, 0.0095, 0.5107], ["H", "4a", 0.0119, 0.9219, 0.2901], ["H", "4a", 0.1312, 0.5315, 0.7869], ["H", "4a", 0.1436, 0.0031, 0.8237], ["H", "4a", 0.1838, 0.7156, 0.532], ["O", "4a", 0.0581, 0.7418, 0.7522], ["O", "4a", 0.1012, 0.8514, 0.384], ["N", "4a", 0.2241, 0.4233, 0.8083], ["Cl", "4a", 0.0574, 0.3321, 0.5721]], "relaxed_in": "r²SCAN+rVV10", "starting_structure": "a measured one from the Crystallography Open Database"}, "ground_state": {"method": "r²SCAN+rVV10", "program": "dft", "energy_above_hull_meV_per_atom": 279, "magnetic_order": "none"}, "notes_on_the_results": {"notes": ["Two bands meet at the conduction bottom, to within 5 meV.", "The valence band comes within 0.02 eV of its top at a point near k = (0.48, 0.37, 0.17) too.", "Holes, whose edge lies at the zone-boundary point k = (0.5, 0, 0.5): 1.97 mₑ along a, 32.2 along b and 100 along c, with a harmonic mean of 5.48. Their band comes within 0.02 eV of that edge at a point near k = (0.48, 0.37, 0.17), where the gap counts as direct. Their density-of-states mass, with all bands and valleys, is 10.3 mₑ. Two bands meet at the edge, to within 5 meV."], "on_the_method": {"known_error": "We have no test on crystals of molecules or on bands as narrow as its electrons' and holes', whose masses depend strongly on the functional, and whose real carriers often hop as small polarons."}}, "run_times": {"this_property": ["r²SCAN+rVV10 single point with band energies, 6 runs (72 atoms, 18 k-points): from 20 s (bands at 27 k-points) to 6.1 min (bands at 320 k-points) on 16 vCPUs, summing to 12 min.", "BoltzTraP2, band interpolation and Boltzmann transport (72 atoms, 10 bands, 151 irreducible k-points): 4 s on 4 vCPUs (AMD EPYC).", "Together these used 3.3 vCPU-hours."]}}